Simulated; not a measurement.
{"formula": "Pb2CdO2F2", "space_group": "C2/m", "property": "relaxed structure and formation energy", "method": {"name": "r²SCAN+rVV10", "program": "dft", "known_error": "On layered crystals in our tests, it missed measured formation enthalpies by 0.08 eV per atom and volumes by 1.9% on average. Its competing phases and elements may have used any of our builds. Put on one zero, their energies agreed within 0.13 meV per atom in nine of ten, but about one magnetic run in fifty ended in another state."}, "notes": ["A learned potential took the relaxation's first steps, and DFT finished it. No distortion of lower symmetry was looked for, except any that an order of spins or orbitals brings, so the crystal may be unstable against one.", "The values with spin–orbit coupling rest on a further run, with no atom moved. All the others leave it out. In our tests on four compounds of Pb, formation energies lay 0.12 eV per atom below measured enthalpies on average without the coupling, and 0.03 below with it.", "The hull is built from a list of measured and predicted phases of these elements, in the same method. Most of those were relaxed by a learned potential and then loosely by DFT, which in a few left the potential's cell as it was.", "Without spin–orbit coupling, which lowers free atoms of Tl, Pb, Bi and Po, the cohesive energy is too high.", "The formation energy is relative to fcc Pb, hcp Cd, O₂ molecules and F₂ molecules.", "Our list of phases has no other structure of this formula, so none was compared.", "The gap in r²SCAN+rVV10 is typically 20 to 30% too narrow, by our tests."], "values": {"formation_energy_eV_per_atom": -1.822, "energy_above_hull_meV_per_atom": 28, "cohesive_energy_eV_per_atom": 3.97, "band_gap_eV": 2.6, "gap_is_direct": false, "least_direct_gap_eV": 2.71, "density_g_per_cm3": 8.13, "volume_Å3_per_atom": 17.4, "magnetic_order": "none", "formation_energy_with_spin_orbit_eV_per_atom": -1.746, "band_gap_with_spin_orbit_eV": 2.51, "least_direct_gap_with_spin_orbit_eV": 2.62, "dimensions_of_bonding": 2, "is_polar": false, "nearest_neighbours_Å": {"Cd–O": 2.15, "Pb–O": 2.29, "Cd–F": 2.36}, "neighbours": {"Pb": "3 O (2 at 2.29 and 1 at 2.39 Å) and 1 F at 2.47 Å [PbO₃F, all to one side, with angles of 75, 76, 104 and 132°]", "Cd": "2 O at 2.15 Å and 4 F at 2.36 Å [CdO₂F₄ octahedron, angles 80 to 100°]", "O": "1 Cd at 2.15 Å and 3 Pb (2 at 2.29 and 1 at 2.39 Å)", "F": "2 Cd at 2.36 Å and 1 Pb at 2.47 Å"}, "shortest_distances_of_other_pairs_Å": {"Pb–Cd": 3.59, "Pb–Pb": 3.61, "Cd–Cd": 3.61}, "lowest_mixture_of_other_formulas": [{"formula": "Pb2OF2", "space_group": "P4_2/nmc", "share_of_atoms": 0.714, "formation_energy_eV_per_atom": -2.064, "structure_is_from": "the Materials Project"}, {"formula": "CdO", "space_group": "Fm-3m", "share_of_atoms": 0.286, "formation_energy_eV_per_atom": -1.313, "structure_is_from": "the Materials Project"}], "energy_above_that_mixture_meV_per_atom": 28}, "structure": {"cell": {"a": 11.197, "b": 3.609, "c": 6.859, "beta": 118.46}, "sites": [["Pb", "4i", 0.1903, 0, 0.6712], ["Cd", "2a", 0, 0, 0], ["O", "4i", 0.1809, 0, 0.3159], ["F", "4i", 0.3826, 0, 0.0527]], "relaxed_in": "r²SCAN+rVV10", "before_relaxation": {"source": "a calculated one from the Open Quantum Materials Database", "space_group": "C2/m", "cell": {"a": 11.598, "b": 3.702, "c": 6.704, "beta": 120.98}, "sites": [["Pb", "4i", 0.1882, 0, 0.6707], ["Cd", "2a", 0, 0, 0], ["O", "4i", 0.1884, 0, 0.3152], ["F", "4i", 0.391, 0, 0.0773]]}}, "notes_on_the_results": {"notes": ["Through its 3 O and 1 F, Pb shares edges with 2 Pb and 2 Cd, and corners with 2 Pb (Pb–O–Pb 104°) and 1 Cd. Through its 2 O and 4 F, Cd shares edges with 4 Pb and 2 Cd, and corners with 2 Pb.", "The strongest bonds, judged by their lengths, form layers, and the shortest contact between those is Pb–F at 3.00 Å.", "No moments survive from a start with parallel spins.", "The band gap is indirect, from the zone-boundary point k = (0, 0, 0.5) to a point near k = (0.67, 0, −0.56). The least direct gap lies at a point near k = (0.57, 0, −0.51). Here k is in the reciprocal axes of the conventional cell."]}, "run_times": {"relaxation_and_ground_state": ["The learned potential PET-MAD, first guess at the structure, which DFT may not use (7 atoms): 9 s on 4 vCPUs (AMD EPYC).", "r²SCAN+rVV10 single point, 2 runs (7 atoms): 5 s (48 k-points) and 7 s (80 k-points, spin-polarised) on 4 vCPUs.", "r²SCAN+rVV10 relaxation (7 atoms, 80 k-points, 9 steps): 18 s on 4 vCPUs (Intel Xeon).", "r²SCAN+rVV10 relaxation (7 atoms, 320 k-points, 2 steps): 11 s on 16 vCPUs (Intel Xeon).", "r²SCAN+rVV10 single point with band energies, 2 runs (7 atoms, 80 k-points): 9 s (bands at 32 k-points) and 16 s (bands at 157 k-points) on 4 vCPUs (Intel Xeon).", "r²SCAN+rVV10+SOC single point with band energies (7 atoms, 48 k-points, bands at 13 k-points): 8 s on 16 vCPUs (Intel Xeon).", "Together these used 9.3 vCPU-minutes."]}}